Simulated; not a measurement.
{"formula": "FrCoBr3", "space_group": "P6_3/mmc", "property": "magnetic ground state among collinear orders", "method": {"name": "r²SCAN+U+rVV10 (U = 2.3 eV on Co)", "program": "dft", "known_error": "On oxides and halides with a U in our tests, it told rightly whether a magnet has a net moment or is an antiferromagnet in 158 of 184, missed measured ordered moments by 0.3 μB on average, and gave an order to 10 of 11 that really have none."}, "notes": ["The moments are spins alone, and a site's is that within a sphere whose radius is about 0.4 of its atom's shortest bond.", "The values with spin–orbit coupling rest on a further run, with no atom moved and the spins started along c. All the others leave it out.", "Nearly all the compounds of Fr from which the hull is built are copies of like elements' compounds, so a missing competing phase is likelier than usual.", "In our tests on five chlorides and bromides, the gap in r²SCAN with a U was up to 1.5 eV too narrow.", "With spin–orbit coupling a gap in r²SCAN+U+rVV10 is usually too narrow, so it needn't be nearer the real one than the gap without."], "caution": "Some of these results are doubtful; see the notes after them.", "structure": {"cell": {"a": 7.593, "c": 6.286}, "sites": [["Fr", "2c", "1/3", "2/3", 0.25], ["Co", "2a", 0, 0, 0], ["Br", "6h", 0.8415, 0.683, 0.25]], "relaxed_in": "r²SCAN+U+rVV10 (U = 2.3 eV on Co)", "starting_structure": "a guess, made by putting other elements into another crystal's structure, with its cell estimated from like compounds, by learned potentials and a fit to DFT's volumes"}, "values": {"magnetic_order": "antiferromagnetic", "kind_of_order_is_decided_in_this_method": true, "net_moment_μB_per_formula_unit": 0.0, "site_moments_μB": {"Co": [2.67, -2.67]}, "with_spin_orbit": {"sizes_of_spin_moments_μB": {"Co": 2.66}}, "without_it_on_the_same_k_points": {"sizes_of_spin_moments_μB": {"Co": 2.67}}, "list_of_orders": [{"order": "the ground state's order (spins opposed in all of the Co–Co pairs at 3.14 Å and 2/3 at 7.59 Å)", "energy_meV_per_magnetic_atom": -3.9}, {"order": "spins opposed in all of the Co–Co pairs at 3.14 Å and none at 7.59 Å", "energy_meV_per_magnetic_atom": -3.4}, {"order": "spins opposed in half of the Co–Co pairs at 3.14 Å and 2/3 at 7.59 Å", "energy_meV_per_magnetic_atom": -2.9}, {"order": "spins opposed in half of the Co–Co pairs at 3.14 Å and none at 7.59 Å", "energy_meV_per_magnetic_atom": -2.0}, {"order": "parallel spins", "energy_meV_per_magnetic_atom": 0}]}, "ground_state": {"method": "r²SCAN+U+rVV10", "program": "dft", "energy_above_hull_meV_per_atom": 0}, "notes_on_the_results": {"notes": ["By their coarse meshes of k-points, the list's energies can be several meV off.", "Spins are opposed in all of the Co–Co pairs at 3.14 Å. The spins form alternating (102) layers, 2.8 Å apart.", "This is the lowest state found from seven collinear starts. The list's distances and energies, per Co, are from rougher runs with fewer k-points, on the structure relaxed from parallel spins. With the full k-points, and relaxed only where that promised a gain, this state lies 3.8 meV per Co below parallel spins. Relaxing this order promised next to no gain, so its structure is the one to which the parallel start relaxed. The list leaves out further states, from −1.3 up.", "The electrons with a U may settle in several states, and this is the lowest that a search found in this cell."]}}